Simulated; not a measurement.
{"formula": "Zn2InGaO5", "space_group": "P6_3/mmc", "property": "orbital make-up of the electronic states", "method": {"name": "r²SCAN, with Löwdin's projections of the states", "program": "our DFT code", "known_error": "In our tests on 61 crystals, our DFT code and VASP agreed within 0.05 eV on a centre and 1 point on a share nine times in ten, but another choice of orbitals often changes a share by 10 to 60% of itself, and typically moves a centre by 0.1 eV, or by 0.3 for an early metal's d and 0.7 for a metal's p."}, "notes": ["Our DFT code projects the states on free atoms' orbitals, made orthogonal by Löwdin's method, and our own script averages over energy, so counts and shares are approximate.", "A shell's centre is the mean energy of the middle 80% of its filled states, over all its element's atoms, and its marks are the means around their 10% and 90% points. Its count includes its share of the bonds, so a formally empty shell has one too.", "What a shell has below the lowest energy that is counted, as in the 2s bands of N, O and F, is left out, so its count can be short.", "In our tests against measurement (in arXiv:1505.05245 and arXiv:2007.11150), r²SCAN put the d states of Zn and Cd 1.6 to 3.2 eV too high.", "Energies are from the valence-band top, and states are counted down to −12 eV, or −17 for Zn 3d, In 5s and Ga 4s. A shell may have gaps between its marks, so its centre is a mean and needn't be a level. Weight in a distant band can pull a mark far out, and the centre too.", "The shares of the highest filled and the lowest empty state are means over any states that are degenerate with them. Those within 0.3 eV can differ, since a flatter band nearby can outweigh that state.", "These states are calculated without spin–orbit coupling, which would split In 5p.", "The remaining notes are on the crystal's structure and ground state.", "The gap of an oxide of Zn, Cd, In or tetravalent Sn in r²SCAN is often half the real one."], "caution": "Some of these results are doubtful; see the notes after them.", "structure": {"cell": {"a": 3.3, "c": 22.371}, "sites": [["Zn", "4f", "1/3", "2/3", 0.1357], ["In", "2a", 0, 0, 0], ["Ga", "2b", 0, 0, 0.25], ["O", "2c", "1/3", "2/3", 0.25], ["O", "4e", 0, 0, 0.1623], ["O", "4f", "1/3", "2/3", 0.0482]], "relaxed_in": "r²SCAN", "starting_structure": "a calculated one from the Materials Project"}, "values": {"filled_shells": {"Zn 3d": {"electrons_per_atom": 9.9, "centre_eV": -4.07, "lower_mark_eV": -5.2, "upper_mark_eV": -1.8}, "In 5s": {"electrons_per_atom": 0.6, "centre_eV": -4.69, "lower_mark_eV": -5.5, "upper_mark_eV": -2.9}, "In 5p": {"electrons_per_atom": 0.7, "centre_eV": -3.08, "lower_mark_eV": -5.1, "upper_mark_eV": -1.4}, "Ga 4s": {"electrons_per_atom": 0.5, "centre_eV": -6.26, "lower_mark_eV": -7.1, "upper_mark_eV": -3.9}, "Ga 4p": {"electrons_per_atom": 0.7, "centre_eV": -4.24, "lower_mark_eV": -6.1, "upper_mark_eV": -1.9}, "O 2p": {"electrons_per_atom": 5.1, "centre_eV": -2.62, "lower_mark_eV": -5.4, "upper_mark_eV": -0.5}}, "shares_within_0.3_eV_of_the_valence_band_top_percent": {"O 2p": 78, "Zn 3d": 19, "the rest": 2}, "shares_within_0.3_eV_of_the_conduction_band_bottom_percent": {"In 5s": 21, "Ga 4s": 13, "O 2p": 7, "In 5p": 1, "Ga 4p": 1, "the rest": 58}, "shares_of_the_highest_filled_state_percent": {"O 2p": 76, "Zn 3d": 22, "the rest": 2}, "shares_of_the_lowest_empty_state_percent": {"In 5s": 22, "Ga 4s": 14, "O 2p": 1, "the rest": 63}}, "ground_state": {"method": "r²SCAN", "program": "our DFT code", "energy_above_hull_meV_per_atom": 16, "magnetic_order": "none"}, "notes_on_the_results": {"notes": ["The rest of the states lies in shells that aren't named, such as most elements' outer s, or in no orbital, as between the atoms. At the conduction-band bottom it is so large that the named shells are a poor description. Most metals' empty p shells aren't projected on, so their neighbours' counts and shares take in part of that weight."]}, "run_times": {"this_property": ["Our DFT code, r²SCAN single point with density of states (18 atoms, 243 k-points, 1,083-point k-mesh for the density of states): 8 s on 16 vCPUs (AMD EPYC)."]}}